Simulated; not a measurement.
{"material": "amorphous SiO₂/largely crystalline HfO₂ with an oxide layer of 50% Ge and 50% Lu, at 10.9×10¹⁴ cations/cm²", "family": "thinner and thicker dipole layers between amorphous silica and largely crystalline hafnia", "design": {"dopant": "Ge", "codopant": "Lu", "share": 50, "cations": 12}, "added_cations_1e14_per_cm2": {"Ge": 5.44, "Lu": 5.44}, "method": "Learned potentials made this structure. NEP89 quenched the two films, and PET-MAD relaxed them, and then, with every mass set to 25 u, melted the middle of the stack at 5000 K, held it at 3200 K for 4.5 ps, cooled it to 1400 K in 9 ps and then to 100 K, and relaxed it. r²SCAN at 500 eV (PAW, Γ point, dipole correction) then relaxed it for up to 12 steps, towards 0.12 eV/Å. Atoms tagged 0 stayed where the potentials put them, and those tagged 2 moved as one body. The undoped stacks' and crystalline oxides' values were calculated beforehand in the DFT code, with the same PAW files. A threshold shift is the vacuum step of a blank, which is the same stack with a layer of HfO₂, less this stack's. The blank's layer has as many cations as this one. What HSE06 adds to the blank is taken from a blank with eight. No cell was tested for whether bonds still join the silica to the hafnia.", "check_against_measurements": "At this dose the method failed its check. With La, Al and Y, mean shifts from the blank were 0.37 V off, where predicting no shift gives 0.29, though the three came out in the measured order. From the stack with no layer, which wasn't the check's zero, they were 0.20 V off. The measured values were interpolated or scaled from other doses, and the other elements and quantities are unchecked at this one. No measured shift was compared for Ge. No measured shift was compared for Lu.", "limits": "There is no silicon channel, gate metal or fixed charge, and the layer was put at the interface by hand. The potentials have no explicit long-range electrostatics. PET-MAD's energies favour large dipoles more than r²SCAN's do, so it probably exaggerates differences between layers. The slab's free faces can set its gap. The melt's height is fixed by an assumed volume for each oxide, which the added thickness mostly repeats.", "note": "This is one small glass. Its step scatters from glass to glass by 0.6 to 1.2 V, depending on the layer, so only the mean of many is a prediction. A state's shares are as the DFT code divides it among the atoms, and another division would give other shares.", "zero_of_the_shifts": "The blank only adds HfO₂ to HfO₂, which should shift nothing, yet its vacuum step lies 0.41 ± 0.05 V from that of the stack with no layer, for an unknown cause. So the zero of these shifts is unsure by about that much, and those from the blank were mostly more negative than the measured ones. This layer's mean shift is negative from the blank and positive from the stack with no layer, so the calculation doesn't show which way it moves a threshold.", "threshold_shift_of_all_cells_V": {"mean": -0.181, "standard_error": 0.082, "cells": 127, "mean_from_the_stack_with_no_layer": 0.219}, "r2SCAN": {"vacuum_step_hafnia_less_silica_eV": -0.344, "slab_gap_eV": 2.666, "highest_filled_state_shares": {"O": 0.56, "Si": 0.0, "Hf": 0.05, "Ge": 0.37, "Lu": 0.02}, "lowest_empty_state_shares": {"O": 0.63, "Si": 0.04, "Hf": 0.06, "Ge": 0.2, "Lu": 0.06}, "threshold_shift_V": -1.434, "largest_force_left_eV_per_angstrom": 0.409, "dopants": {"Ge": {"effective_coordination_number": 3.97, "oxygen_bond_angstrom": 1.813, "share_of_its_oxygens_on_Si": 0.09, "share_of_its_oxygens_on_Hf": 0.57}, "Lu": {"effective_coordination_number": 5.95, "oxygen_bond_angstrom": 2.247, "share_of_its_oxygens_on_Si": 0.07, "share_of_its_oxygens_on_Hf": 0.69}}, "Si_O_Si_bridges": 46, "oxygens_on_one_Si": 4, "O_O_bonds": 1}, "structure_from_the_learned_potentials": {"cell_angstrom": [10.5, 10.5, 30.0], "elements": "O O O Si O O Si Si O O O O O O Si O O Si Si O O O Si O O Si Si Si Si O O O Si Si O O O O O O O O O Si O Si O O O O O O Si Si Si O Si O Si O Si O O Si O Si Si O O O O O O O Hf O O O Hf O O O Hf O O O O Hf Hf Hf O Hf Hf Hf O Hf Hf O Hf O Hf Hf O O O Hf Hf O O O O O Hf O O O Hf O O O Hf Hf O Hf O Hf Hf O O O O O O O O O Hf O O O O O O O O O O Ge O O Lu Ge O Lu O O O Ge Ge Ge Lu O Lu O O Ge O O O Lu O O O O O O Lu", "tags": "001010111011001110000110000011110101011110001100110011000111111100001100212122211211121222112121112111212212211112122212222121111112221122221212111111111111111111111111111111111", "positions_angstrom": [[1.993, 1.491, 8.658], [4.124, 2.274, 7.261], [2.046, 8.838, 12.169], [9.264, 4.665, 5.737], [0.708, 8.271, 9.894], [5.684, 2.677, 5.23], [4.653, 10.08, 9.275], [3.682, 4.024, 10.963], [8.201, 1.794, 9.629], [8.797, 4.752, 7.291], [7.263, 8.632, 12.128], [0.842, 5.729, 9.496], [2.145, 7.383, 7.721], [10.11, 0.345, 8.414], [6.521, 5.289, 10.643], [8.521, 9.975, 10.323], [3.505, 3.667, 9.413], [0.971, 0.713, 7.651], [4.201, 2.12, 5.655], [4.209, 0.537, 5.293], [8.827, 8.846, 5.746], [3.789, 2.645, 11.797], [8.6, 0.311, 8.938], [0.707, 1.694, 6.368], [6.186, 9.282, 5.726], [2.077, 8.446, 6.488], [9.853, 7.606, 6.056], [4.667, 9.713, 6.114], [4.684, 1.369, 11.43], [1.046, 7.128, 15.636], [7.704, 5.079, 11.735], [6.821, 4.591, 9.209], [0.854, 7.152, 8.686], [8.927, 4.356, 12.51], [7.365, 2.613, 7.36], [5.08, 4.81, 11.193], [4.688, 10.034, 7.703], [3.366, 9.36, 9.972], [6.996, 8.061, 17.343], [0.592, 6.682, 11.956], [4.057, 0.095, 12.216], [10.065, 7.369, 7.683], [2.804, 2.816, 5.082], [7.881, 3.848, 8.278], [4.661, 1.108, 9.824], [7.294, 1.702, 12.966], [1.689, 9.894, 7.093], [1.978, 3.761, 7.359], [10.251, 4.298, 11.569], [6.453, 6.859, 10.345], [3.549, 8.567, 5.813], [7.71, 10.076, 7.75], [3.496, 9.195, 11.596], [0.893, 5.348, 11.089], [2.926, 2.761, 8.228], [8.186, 3.61, 5.064], [1.425, 3.113, 5.974], [5.933, 9.342, 9.945], [8.507, 9.642, 11.896], [9.96, 9.02, 12.235], [6.079, 8.215, 11.098], [8.383, 2.874, 12.848], [6.256, 1.582, 11.76], [0.689, 8.231, 11.522], [9.304, 6.249, 5.32], [7.235, 2.443, 5.738], [7.643, 9.903, 6.139], [7.726, 0.898, 5.448], [8.982, 2.974, 9.197], [2.377, 4.824, 11.474], [0.268, 4.088, 5.403], [0.856, 7.983, 5.505], [8.256, 4.776, 24.884], [9.267, 1.331, 21.111], [1.711, 3.024, 24.508], [6.74, 4.931, 21.328], [8.253, 1.277, 24.88], [0.24, 10.025, 23.122], [9.626, 8.274, 23.409], [4.003, 1.273, 21.272], [7.431, 0.668, 16.252], [0.238, 3.026, 23.121], [2.719, 6.529, 20.764], [3.491, 2.644, 19.131], [6.161, 3.443, 19.424], [2.963, 10.032, 22.925], [4.227, 6.211, 19.396], [1.712, 10.025, 24.51], [1.712, 6.523, 24.504], [6.963, 6.524, 24.512], [3.346, 8.077, 17.582], [2.647, 6.483, 16.69], [4.378, 8.276, 23.406], [2.727, 10.008, 20.749], [3.006, 8.276, 24.876], [10.383, 1.143, 19.384], [7.882, 6.647, 20.912], [6.955, 4.804, 16.701], [6.959, 3.024, 24.508], [9.558, 0.982, 17.507], [7.783, 3.119, 20.886], [7.916, 6.312, 17.556], [0.563, 1.275, 24.936], [9.157, 6.461, 19.298], [3.006, 4.774, 24.874], [9.626, 1.275, 23.409], [10.465, 4.82, 19.542], [5.815, 8.278, 24.936], [5.488, 3.023, 23.118], [6.698, 10.266, 18.889], [1.203, 9.994, 19.062], [1.445, 1.297, 20.797], [7.754, 10.114, 20.855], [2.965, 6.526, 22.92], [9.161, 9.87, 19.406], [5.491, 6.526, 23.122], [4.373, 1.274, 23.408], [0.565, 4.777, 24.934], [4.534, 10.452, 15.881], [8.214, 10.025, 22.925], [6.961, 10.025, 24.508], [9.624, 4.775, 23.409], [8.256, 8.275, 24.882], [2.603, 2.91, 20.95], [0.565, 8.272, 24.935], [0.074, 8.225, 19.573], [8.178, 9.73, 17.48], [6.661, 6.169, 19.172], [6.771, 8.326, 20.751], [2.248, 1.861, 16.633], [9.335, 4.759, 21.233], [8.213, 6.525, 22.926], [0.24, 6.524, 23.114], [5.814, 4.774, 24.933], [6.74, 1.359, 20.98], [1.251, 6.467, 19.086], [4.377, 4.774, 23.404], [5.812, 1.274, 24.935], [2.959, 3.02, 22.921], [3.005, 1.276, 24.884], [5.619, 2.362, 16.986], [8.21, 3.028, 22.924], [9.364, 8.169, 21.259], [5.492, 10.026, 23.116], [1.565, 8.246, 20.938], [6.358, 1.939, 14.285], [8.924, 3.22, 19.175], [0.082, 8.507, 15.996], [3.744, 3.104, 14.676], [4.102, 6.194, 15.534], [5.24, 8.258, 19.048], [5.444, 4.981, 20.027], [1.244, 4.227, 15.462], [4.937, 4.343, 15.892], [4.098, 4.605, 21.241], [9.314, 5.089, 13.94], [9.182, 2.877, 15.633], [9.985, 4.425, 15.426], [2.438, 3.103, 17.828], [5.777, 1.094, 15.733], [2.859, 10.104, 17.119], [1.539, 4.688, 20.852], [5.267, 1.391, 19.396], [8.296, 0.378, 13.0], [0.919, 3.103, 18.741], [2.109, 2.712, 14.915], [9.088, 9.268, 15.448], [1.069, 9.945, 15.941], [0.978, 1.741, 14.115], [7.843, 2.812, 17.276], [3.937, 10.169, 19.109], [3.214, 4.554, 17.319], [4.652, 8.08, 11.883], [9.788, 8.193, 17.584], [9.636, 5.243, 16.966], [4.029, 8.284, 21.108], [9.888, 0.849, 15.179]]}, "structure_after_r2SCAN": {"cell_angstrom": [10.5, 10.5, 30.0], "elements": "O O O Si O O Si Si O O O O O O Si O O Si Si O O O Si O O Si Si Si Si O O O Si Si O O O O O O O O O Si O Si O O O O O O Si Si Si O Si O Si O Si O O Si O Si Si O O O O O O O Hf O O O Hf O O O Hf O O O O Hf Hf Hf O Hf Hf Hf O Hf Hf O Hf O Hf Hf O O O Hf Hf O O O O O Hf O O O Hf O O O Hf Hf O Hf O Hf Hf O O O O O O O O O Hf O O O O O O O O O O Ge O O Lu Ge O Lu O O O Ge Ge Ge Lu O Lu O O Ge O O O Lu O O O O O O Lu", "tags": "001010111011001110000110000011110101011110001100110011000111111100001100212122211211121222112121112111212212211112122212222121111112221122221212111111111111111111111111111111111", "positions_angstrom": [[1.993, 1.491, 8.658], [4.124, 2.274, 7.261], [2.062, 8.672, 12.164], [9.264, 4.665, 5.737], [0.709, 8.252, 9.889], [5.684, 2.677, 5.23], [4.635, 10.044, 9.28], [3.698, 4.021, 10.942], [8.178, 1.773, 9.603], [8.797, 4.752, 7.291], [7.307, 8.511, 12.057], [0.847, 5.716, 9.455], [2.145, 7.383, 7.721], [10.11, 0.345, 8.414], [6.542, 5.276, 10.651], [8.535, 9.924, 10.283], [3.534, 3.683, 9.381], [0.971, 0.713, 7.651], [4.201, 2.12, 5.655], [4.209, 0.537, 5.293], [8.827, 8.846, 5.746], [3.759, 2.63, 11.74], [8.602, 0.292, 8.933], [0.707, 1.694, 6.368], [6.186, 9.282, 5.726], [2.077, 8.446, 6.488], [9.853, 7.606, 6.056], [4.667, 9.713, 6.114], [4.612, 1.31, 11.443], [1.099, 6.287, 15.238], [7.764, 5.135, 11.71], [6.828, 4.568, 9.214], [0.854, 7.152, 8.686], [8.938, 4.227, 12.406], [7.365, 2.613, 7.36], [5.119, 4.754, 11.212], [4.688, 10.034, 7.703], [3.37, 9.269, 9.956], [7.07, 7.271, 16.79], [0.52, 6.602, 11.918], [3.92, 0.057, 12.191], [10.065, 7.369, 7.683], [2.804, 2.816, 5.082], [7.881, 3.848, 8.278], [4.596, 1.068, 9.827], [7.324, 1.566, 12.913], [1.689, 9.894, 7.093], [1.978, 3.761, 7.359], [10.26, 4.21, 11.45], [6.388, 6.824, 10.276], [3.549, 8.567, 5.813], [7.71, 10.076, 7.75], [3.477, 9.12, 11.592], [0.887, 5.293, 11.043], [2.926, 2.761, 8.228], [8.186, 3.61, 5.064], [1.425, 3.113, 5.974], [5.935, 9.332, 9.938], [8.525, 9.539, 11.84], [9.99, 8.976, 12.201], [6.071, 8.177, 11.066], [8.284, 2.766, 12.512], [6.185, 1.381, 11.794], [0.692, 8.147, 11.513], [9.304, 6.249, 5.32], [7.235, 2.443, 5.738], [7.643, 9.903, 6.139], [7.726, 0.898, 5.448], [8.972, 2.937, 9.189], [2.393, 4.837, 11.419], [0.268, 4.088, 5.403], [0.856, 7.983, 5.505], [8.205, 3.893, 24.468], [9.326, 0.395, 20.731], [1.661, 2.14, 24.092], [6.745, 3.91, 20.634], [8.203, 0.393, 24.464], [0.19, 9.141, 22.707], [9.576, 7.39, 22.993], [4.004, 0.398, 20.886], [7.357, -0.099, 15.878], [0.188, 2.142, 22.705], [2.749, 5.666, 20.33], [3.634, 1.745, 18.752], [6.815, 2.067, 18.779], [2.913, 9.148, 22.509], [4.056, 5.622, 18.881], [1.662, 9.141, 24.094], [1.662, 5.639, 24.088], [6.913, 5.64, 24.096], [3.495, 7.322, 16.893], [2.797, 5.67, 16.178], [4.328, 7.393, 22.99], [2.745, 9.161, 20.324], [2.956, 7.393, 24.46], [10.432, 0.325, 18.981], [7.807, 5.668, 20.466], [7.14, 3.979, 16.306], [6.909, 2.14, 24.093], [9.602, 0.15, 17.04], [7.927, 2.156, 20.416], [8.01, 5.565, 17.142], [0.513, 0.392, 24.52], [9.162, 5.625, 18.912], [2.956, 3.89, 24.458], [9.576, 0.391, 22.993], [10.516, 3.975, 19.077], [5.765, 7.394, 24.52], [5.438, 2.14, 22.702], [6.747, 9.347, 18.489], [1.269, 9.129, 18.611], [1.476, 0.482, 20.345], [7.799, 9.162, 20.442], [2.914, 5.642, 22.504], [9.215, 9.038, 18.946], [5.44, 5.642, 22.706], [4.323, 0.39, 22.993], [0.515, 3.894, 24.518], [4.53, 9.737, 15.266], [8.164, 9.141, 22.509], [6.911, 9.141, 24.092], [9.574, 3.891, 22.993], [8.206, 7.391, 24.466], [2.647, 2.142, 20.506], [0.515, 7.388, 24.519], [0.1, 7.38, 19.181], [8.202, 8.933, 17.034], [6.676, 5.491, 18.647], [6.759, 7.424, 20.384], [2.316, 1.079, 16.214], [9.323, 3.898, 20.802], [8.162, 5.641, 22.51], [0.19, 5.64, 22.698], [5.764, 3.891, 24.517], [6.789, 0.375, 20.726], [1.251, 5.667, 18.694], [4.327, 3.891, 22.988], [5.762, 0.39, 24.519], [2.909, 2.136, 22.505], [2.955, 0.392, 24.468], [5.474, 1.58, 16.69], [8.16, 2.144, 22.508], [9.331, 7.333, 20.846], [5.442, 9.142, 22.7], [1.55, 7.432, 20.552], [6.512, 1.74, 14.307], [9.296, 2.208, 18.809], [0.13, 7.68, 15.577], [3.886, 2.23, 14.318], [4.214, 5.314, 14.985], [5.256, 7.385, 18.652], [5.399, 3.958, 19.169], [1.38, 3.484, 14.963], [5.13, 3.515, 15.486], [3.992, 3.834, 20.852], [9.37, 4.685, 13.913], [9.348, 2.13, 15.192], [10.138, 3.681, 15.18], [2.657, 2.284, 17.433], [5.722, 0.429, 15.404], [2.957, 9.315, 16.695], [1.488, 3.842, 20.458], [5.387, 0.471, 19.091], [8.326, 0.252, 12.931], [1.156, 2.334, 18.325], [2.229, 1.92, 14.523], [9.176, 8.524, 14.997], [1.16, 9.093, 15.546], [1.136, 0.934, 13.683], [7.922, 1.943, 16.933], [3.98, 9.289, 18.685], [3.329, 3.753, 16.851], [4.677, 8.065, 11.893], [9.782, 7.318, 17.125], [9.814, 4.341, 16.782], [4.028, 7.481, 20.775], [10.062, 0.082, 14.831]]}, "run_times": ["melt and quench of 2 cells with the learned potential PET-MAD, 64 runs (177 atoms): 4,263 to 6,006 s each on 4 vCPUs (AMD EPYC).", "r²SCAN relaxation, 127 runs (177 atoms): 154 to 1,325 s each on 16 vCPUs (AMD EPYC, Intel Xeon).", "HSE06 single point, 4 runs (177 atoms): 616 to 988 s each on 16 vCPUs (AMD EPYC, Intel Xeon).", "r²SCAN relaxation (177 atoms): 655 s on 16 vCPUs (Intel Xeon)."]}